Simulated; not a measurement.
{"formula": "Ba2V2O7", "space_group": "C2/m", "property": "Seebeck coefficient against doping and temperature", "of": {"carriers": "holes"}, "method": {"name": "Boltzmann equation at a constant relaxation time, on r²SCAN's bands with spin–orbit coupling", "program": "The DFT code and BoltzTraP2 26.3.1", "known_error": "In our only tests with gaps over 1 eV in r²SCAN, on three oxides and TiCoSb, whose gaps reach 2.2 eV, it fell short of all 14 measured coefficients, typically by a third."}, "notes": ["BoltzTraP2 interpolated the bands from 122 k-points that symmetry leaves distinct, and misses further points near the edges by about 2 meV.", "Each mass is that of one parabolic band with as many holes and the same conductivity or Seebeck coefficient.", "The values without an axis are for grains of all orientations side by side. In so low a symmetry the axes are the conductivity's principal ones, which are found anew at each doping and temperature.", "While one sign of carrier conducts, the coefficient depends on how the relaxation time changes with energy, and not on its length. The second set of values has scattering in proportion to the density of states, which in doped crystals missed measurements by more, nearly always falling short, and sometimes had the wrong sign.", "Doping only moves the Fermi level in the static crystal's bands, which is crude at 10²¹ per cm³. Phonon drag and polarons are left out, and whether the crystal can be so doped or so heated isn't calculated.", "The remaining notes are on the crystal's structure and ground state.", "In our tests on thirteen oxides of pentavalent V, the gap in r²SCAN was from 13% narrower than the measured one to 30% wider, and more often wider."], "caution": "Some of these results are doubtful; see the notes after them.", "values": {"net_doping_per_cm3": [1e+18, 1e+19, 1e+20, 1e+21], "seebeck_coefficient_microvolt_per_K": {"300 K": [699, 501, 307, 135], "600 K": [787, 588, 391, 198], "900 K": [834, 635, 437, 241]}, "seebeck_coefficient_with_scattering_by_density_of_states_microvolt_per_K": {"300 K": [605, 408, 215, 64], "600 K": [717, 518, 322, 135], "900 K": [778, 580, 382, 190]}, "seebeck_coefficient_by_axis_microvolt_per_K": {"best conducting": {"300 K": [695, 497, 302, 124], "600 K": [773, 575, 377, 182], "900 K": [818, 619, 421, 225]}, "second": {"300 K": [717, 519, 326, 154], "600 K": [803, 604, 406, 211], "900 K": [840, 642, 444, 246]}, "third": {"300 K": [677, 479, 287, 137], "600 K": [810, 612, 415, 232], "900 K": [881, 683, 486, 294]}}, "conductivity_over_relaxation_time_1e18_per_ohm_m_s": {"300 K": [0.0065, 0.064, 0.63, 5.2], "600 K": [0.0039, 0.039, 0.38, 3.4], "900 K": [0.0026, 0.026, 0.26, 2.4]}, "conductivity_over_relaxation_time_by_axis_1e18_per_ohm_m_s": {"best conducting": {"300 K": [0.012, 0.12, 1.1, 9.3], "600 K": [0.0066, 0.066, 0.65, 5.6], "900 K": [0.0042, 0.042, 0.41, 3.7]}, "second": {"300 K": [0.0054, 0.054, 0.54, 4.9], "600 K": [0.0038, 0.038, 0.38, 3.5], "900 K": [0.0027, 0.027, 0.27, 2.6]}, "third": {"300 K": [0.0021, 0.021, 0.19, 1.3], "600 K": [0.0012, 0.012, 0.12, 1.1], "900 K": [0.001, 0.01, 0.1, 0.95]}}, "fermi_level_below_the_valence_band_top_eV": {"300 K": [-0.14, -0.08, -0.02, 0.05], "600 K": [-0.36, -0.24, -0.12, 0.01], "900 K": [-0.6, -0.43, -0.25, -0.06]}, "conductivity_mass_in_electron_masses": {"300 K": [4.4, 4.4, 4.5, 5.5], "600 K": [7.3, 7.3, 7.4, 8.3], "900 K": [11, 11, 11, 12]}, "seebeck_mass_in_electron_masses": {"300 K": [4.9, 4.9, 5.0, 5.2], "600 K": [4.8, 4.8, 4.8, 4.7], "900 K": [4.6, 4.6, 4.6, 4.5]}, "highest_power_factor_over_relaxation_time_1e10_W_per_m_K2_s": {"300 K": 9.7, "600 K": 13, "900 K": 14}, "doping_at_that_power_factor_per_cm3": {"300 K": 7e+20, "600 K": 1e+21, "900 K": 1e+21}, "seebeck_coefficient_at_that_power_factor_microvolt_per_K": {"300 K": 162, "600 K": 198, "900 K": 241}, "gap_of_these_bands_eV": 3.71}, "structure": {"cell": {"a": 8.005, "b": 10.128, "c": 5.053, "beta": 99.84}, "sites": [["Ba", "4g", 0, 0.2951, 0], ["V", "4i", 0.2138, 0, 0.43], ["O", "2c", 0, 0, 0.5], ["O", "4i", 0.3537, 0, 0.7186], ["O", "8j", 0.2426, 0.1368, 0.2519]], "relaxed_in": "r²SCAN", "starting_structure": "a calculated one from the Alexandria database"}, "ground_state": {"method": "r²SCAN", "program": "dft", "energy_above_hull_meV_per_atom": 64, "magnetic_order": "none"}, "notes_on_the_results": {"notes": ["The bands have a gap of 3.71 eV, against a gap of 3.71 eV without spin–orbit coupling.", "Within 0.3 eV of their top, the valence bands have maxima at the zone-boundary point k = (0, 0, 0.5) (one valley), at the zone-boundary point k = (0, 1, 0.5) (one valley, 0.09 eV lower), at Γ (one valley, 0.19 eV lower) and at a point near k = (0.2, 0, −0.14) (2 valleys, 0.28 eV lower). Here k is in the reciprocal axes of the conventional cell. Valleys with a barrier of under 15 meV between them count as one.", "The highest power factor is sought among the dopings of 10¹⁷ to 10²¹ per cm³ that give the coefficient the carriers' own sign, and leave the Fermi level within 0.5 eV of the gap. At 600 and 900 K it is still rising at one of those limits.", "The remaining notes are on the crystal's structure and ground state.", "The crystal lies 64 meV per atom above another structure of this formula, one from the Materials Project in space group P-1."]}, "run_times": {"this_property": ["r²SCAN+SOC single point with band energies, 2 runs (11 atoms, 48 k-points): 20 s (bands at 63 k-points) and 25 s (bands at 99 k-points) on 16 vCPUs (Intel Xeon).", "BoltzTraP2, band interpolation and Boltzmann transport (11 atoms, 12 bands, 122 irreducible k-points): 5 s on 4 vCPUs (Intel Xeon).", "BoltzTraP2, band interpolation and search for valleys (11 atoms, 12 bands, 122 irreducible k-points): 2 s on 4 vCPUs (Intel Xeon).", "Together these used 12 vCPU-minutes."]}}